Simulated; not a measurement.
{"formula": "UO2(OH)2", "space_group": "Cmce", "property": "spin–orbit splittings at the band edges", "method": {"name": "r²SCAN with spin–orbit coupling", "program": "dft", "known_error": "In our tests on 11 semiconductors with no atom heavier than tellurium, r²SCAN's split-off energies were typically 5% under the measured ones (in Carrier and Wei, arXiv:cond-mat/0403409), while its gaps are usually too narrow, and its spin splittings have had only one test against measurement (Sakano et al., arXiv:1205.3005)."}, "notes": ["The bands, and so the gap, were made self-consistent with spin–orbit coupling, with no atom moved.", "The crystal has an inversion, which with time reversal keeps every level twofold, so no band's spins are split.", "Coordinates of k are in the reciprocal axes of the conventional cell.", "The remaining notes are on the crystal's structure and ground state.", "Where empty 5f levels set the gap, that in r²SCAN+rVV10 can be far narrower than a hybrid functional's, and we haven't tested it against measurement.", "With spin–orbit coupling a gap in r²SCAN+rVV10 is usually too narrow, so it needn't be nearer the real one than the gap without."], "values": {"r²SCAN_gap_without_the_coupling_eV": 2.17, "r²SCAN_gap_with_the_coupling_eV": 1.93, "valence_top_at": "Γ", "conduction_bottom_at": "zone-boundary point k = (0, 1, 0)", "valence_spin_splitting_meV": 0, "valence_spin_splitting_coefficient_α_eV_Å": 0, "conduction_spin_splitting_meV": 0, "conduction_spin_splitting_coefficient_α_eV_Å": 0}, "structure": {"cell": {"a": 4.211, "b": 10.221, "c": 6.83}, "sites": [["U", "4a", 0, 0, 0], ["O", "8f", 0, 0.0707, 0.3501], ["O", "8f", 0, 0.1618, 0.9004], ["H", "8f", 0, 0.1665, 0.3548]], "relaxed_in": "r²SCAN+rVV10", "starting_structure": "a calculated one from the Materials Project"}, "ground_state": {"method": "r²SCAN+rVV10", "program": "dft", "energy_above_hull_meV_per_atom": 0, "magnetic_order": "none"}, "notes_on_the_results": {"notes": ["Without the coupling, neither edge is a threefold level that lies clear of the other bands, so no split-off energy is given."]}, "run_times": {"this_property": ["r²SCAN single point, 2 runs (14 atoms): 9 s (72 k-points) and 20 s (300 k-points) on 4 vCPUs (AMD EPYC).", "r²SCAN single point with band energies, 2 runs (14 atoms, 72 k-points): 8 s (bands at 17 k-points) and 14 s (bands at 81 k-points) on 4 vCPUs (AMD EPYC).", "r²SCAN+SOC single point with band energies (14 atoms, 72 k-points, with a search for the band edges over many further k-points): 48 s on 16 vCPUs (AMD EPYC).", "Together these used 16 vCPU-minutes."]}}